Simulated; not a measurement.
{"formula": "C2H8I2N4S2", "space_group": "C2/c", "property": "electric field gradients and quadrupole couplings", "method": {"name": "r²SCAN+rVV10", "program": "dft", "known_error": "In our tests on 74 crystals, 83 quadrupole couplings of various elements lay typically 10% from the measured ones, and within 25% four times in five, though small ones can be far off."}, "notes": ["The gradients are for atoms at rest. Vzz is the tensor's principal value of largest size. A coupling is the size of eQVzz/h, for the isotope's tabulated quadrupole moment Q (Stone, IAEA, INDC(NDS)-0833, 2021). A site's number counts its element's sites in the structure's order.", "Spin–orbit coupling is left out, which can move the gradients at and beside I. In our tests it moved some heavy elements' by next to nothing, and Bi's in Bi₂Se₃ by over half.", "Our tests had no ²H, and no ¹⁴N in a molecule. Where water or a CH₃, NH₃ or NH₄ group turns, a measured coupling is an average, and can be far smaller.", "The remaining notes are on the crystal's structure and ground state.", "In a crystal of molecules, the gap in r²SCAN+rVV10 was typically 35 to 45% narrower than by G₀W₀ in our tests."], "caution": "Some of these results are doubtful; see the notes after them.", "structure": {"cell": {"a": 21.736, "b": 5.201, "c": 9.669, "beta": 113.52}, "sites": [["C", "8f", 0.129, 0.0688, 0.6439], ["H", "8f", 0.053, -0.0281, 0.9359], ["H", "8f", 0.059, 0.2134, 0.0665], ["H", "8f", 0.1193, 0.3867, 0.5148], ["H", "8f", 0.1872, 0.39, 0.69], ["N", "8f", 0.0775, 0.051, 0.0397], ["N", "8f", 0.1471, 0.2982, 0.614], ["S", "8f", 0.1713, 0.0938, 0.3107], ["I", "4c", 0.25, 0.25, 0], ["I", "4e", 0, 0.463, 0.25]], "relaxed_in": "r²SCAN+rVV10", "starting_structure": "a measured one from the Crystallography Open Database"}, "values": {"sites": {"C": {"Vzz_1e21_V_per_m2": 2.84, "asymmetry": 0.14}, "H1": {"Vzz_1e21_V_per_m2": 3.36, "asymmetry": 0.18, "isotope": "2H", "quadrupole_coupling_size_MHz": 0.233, "highest_NQR_line_MHz": 0.185}, "H2": {"Vzz_1e21_V_per_m2": 3.45, "asymmetry": 0.17, "isotope": "2H", "quadrupole_coupling_size_MHz": 0.238, "highest_NQR_line_MHz": 0.189}, "H3": {"Vzz_1e21_V_per_m2": 3.36, "asymmetry": 0.18, "isotope": "2H", "quadrupole_coupling_size_MHz": 0.232, "highest_NQR_line_MHz": 0.185}, "H4": {"Vzz_1e21_V_per_m2": 3.63, "asymmetry": 0.18, "isotope": "2H", "quadrupole_coupling_size_MHz": 0.251, "highest_NQR_line_MHz": 0.199}, "N1": {"Vzz_1e21_V_per_m2": -7.46, "asymmetry": 0.32, "isotope": "14N", "quadrupole_coupling_size_MHz": 3.69, "highest_NQR_line_MHz": 3.06}, "N2": {"Vzz_1e21_V_per_m2": -7.73, "asymmetry": 0.28, "isotope": "14N", "quadrupole_coupling_size_MHz": 3.82, "highest_NQR_line_MHz": 3.13}, "S": {"Vzz_1e21_V_per_m2": 18.4, "asymmetry": 0.88, "isotope": "33S", "quadrupole_coupling_size_MHz": 30.9, "highest_NQR_line_MHz": 17.3}, "I1": {"Vzz_1e21_V_per_m2": 141, "asymmetry": 0.08, "Vzz_axis": "towards a neighbouring S", "isotope": "127I", "quadrupole_coupling_size_MHz": 2343, "highest_NQR_line_MHz": 702}, "I2": {"Vzz_1e21_V_per_m2": 3.38, "asymmetry": 0.73, "Vzz_axis": "at 53° to the line to its nearest atom, an H", "isotope": "127I", "quadrupole_coupling_size_MHz": 56.2, "highest_NQR_line_MHz": 15.5}}}, "ground_state": {"method": "r²SCAN+rVV10", "program": "dft", "energy_above_hull_meV_per_atom": 88, "magnetic_order": "none"}, "notes_on_the_results": {"notes": ["By Löwdin's projections, I1's p orbital along the axis of Vzz holds 1.03 electrons, and the two across it 1.95 each on average; I2's p orbital along the axis of Vzz holds 1.88 electrons, and the two across it 1.91 each on average. These counts move charge from anions to cations, so they compare only between sites with like neighbours, and to about 0.03 electron. In our tests such counts followed large changes of a gradient, but not always those of about 10%.", "Where the asymmetry is near 1, Vzz's sign and axis say little.", "The remaining notes are on the crystal's structure and ground state.", "Learned potentials relaxed some other structures of this formula and put them higher, and DFT didn't calculate them, so one may still be lower."]}, "run_times": {"this_property": ["r²SCAN+rVV10 single point with electric field gradients (36 atoms, 80 k-points): 11 s on 16 vCPUs (AMD EPYC).", "r²SCAN+rVV10 single point (36 atoms, 80 k-points): 28 s on 16 vCPUs (Intel Xeon).", "Together these used 10 vCPU-minutes."]}}